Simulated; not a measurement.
{"formula": "RbTl2PuF6", "space_group": "P2_1/c", "property": "refractive index and optical absorption", "method": {"name": "r²SCAN by independent particles, moved to HSE06's gap, without excitons, local fields, phonons or spin–orbit coupling", "program": "dft", "known_error": "In our test on PbTe, whose gap spin–orbit coupling nearly closes, this method falsely made it a solar cell of 28% efficiency."}, "notes": ["Spin–orbit coupling, which is left out, splits a partly filled f shell, and may change the gap and this spectrum markedly.", "The onsets share the error of HSE06's gap. We have no test on such magnets, and in our tests on four magnetic dioxides of actinides HSE06 missed the measured gap by 0.3 eV on average.", "The remaining notes are on the crystal's structure and ground state.", "A partly filled 5f shell has several states in r²SCAN, and a calculation can end in one that is up to 0.1 eV per atom above the lowest, with another gap and another ranking of the magnetic orders.", "r²SCAN puts the filled 5f levels of plutonium too high and the empty ones too low, so the real gap may be much wider than r²SCAN's, as it was by 1.5 to 2 eV in our tests of three dioxides.", "The ground state's two gaps alone don't show whether spin–orbit coupling has inverted the bands.", "With spin–orbit coupling a gap in r²SCAN is usually too narrow, unless the bands are inverted, so it needn't be nearer the real one than the gap without.", "r²SCAN can choose the wrong magnetic order, or give one to a crystal that really has none."], "caution": "Some of these results are doubtful; see the notes after them.", "structure": {"cell": {"a": 6.548, "b": 7.084, "c": 11.359, "beta": 124.75}, "sites": [["Rb", "2a", 0, 0, 0], ["Tl", "4e", 0.2203, 0.044, 0.7296], ["Pu", "2d", 0.5, 0, 0.5], ["F", "4e", 0.1705, 0.1488, 0.485], ["F", "4e", 0.2252, 0.7544, 0.4119], ["F", "4e", 0.3988, 0.0853, 0.2791]], "relaxed_in": "r²SCAN", "starting_structure": "a calculated one from the Alexandria database"}, "values": {"refractive_index_at_long_wavelengths": 1.63, "electronic_permittivity": 2.66, "refractive_index_at_589_nm": 1.66, "refractive_index_at_589_nm_by_polarisation": {"along b": 1.64, "at 12° from c": 1.66, "at 22° from a": 1.67}, "birefringence_at_long_wavelengths": 0.023, "birefringence_at_589_nm": 0.027, "abbe_number": 33, "onset_of_direct_absorption_at_1_per_μm_eV": 3.66, "onset_above_band_gap_eV": 0.83, "onset_of_direct_absorption_at_10_per_μm_eV": 6.86, "direct_absorption_at_589_nm_per_μm": 0, "efficiency_of_an_ideal_solar_cell_0.5_μm_thick_by_direct_absorption_percent": 2.5}, "ground_state": {"method": "r²SCAN", "program": "dft", "energy_above_hull_meV_per_atom": 65, "magnetic_order": "ferromagnetic", "kind_of_order_is_decided_in_this_method": false}, "notes_on_the_results": {"notes": ["Spin–orbit coupling takes much of r²SCAN's gap, so this spectrum, which lacks it, may be far from the real one.", "Every transition is moved up by 1.81 eV, which makes the least direct gap 2.82 eV, as in HSE06. That is also its band gap.", "The transition across r²SCAN's least direct gap, at Γ, is weak: its Kane energy 2|p|²/m is 0.02 eV, as a mean over polarisations. That is summed over the 2 transitions within about 0.03 eV of the lowest. No transition at that point up to 3.0 eV higher has a mean Kane energy of 1 eV.", "Direct absorption that is under 1 per μm, but can still matter in a thick piece, begins at the least direct gap of 2.82 eV.", "Some polarisation reaches 1 per μm at 2.99 eV, but from 3.08 to 3.62 eV none does, and only at 3.81 eV do they all. The first polarisation lies at 22° from a and the last along c, 76° apart. In between, the strongest absorption falls back to 0.47 per μm, at 3.13 eV.", "Up to 10 eV, the mean ε₂, smoothed by 0.1 eV, has peaks of 0.20 at 5.0 eV, 3.5 at 7.8 eV and 3.1 at 9.5 eV.", "Sunlight (AM1.5G) offers 2.9 mA/cm² above the band gap of 2.82 eV, of which a film 500 nm thick on a mirror, with no reflection at its front, absorbs 1.1. With only the radiative loss of a perfect absorber with that gap, a film's efficiency would be 2.5%. That is as uncertain as the absorption near the edge.", "The shift exceeds the gap that it corrects, so the strength of the absorption near the edge is uncertain. Where that absorption is strong, the index is uncertain too, even at long wavelengths. In a magnet one shift for all transitions is crude, and those within an ion's own shell, which colour many such crystals, are missing. With Tl and Pu, spin–orbit coupling could lower the edge by anything from almost nothing to about 1.2 eV, and no value from this spectrum is corrected for that. If p, d or f levels of Tl and Pu form a band edge, spin–orbit coupling mixes them, which can brighten a weak or forbidden transition, though not one that parity forbids, and can shrink the spread between polarisations. r²SCAN misplaces the f levels of Pu, so the transitions from or to them are unreliable.", "A weaker band lies below the main absorption, and the onset at 1 per μm may be either's.", "The remaining notes are on the crystal's structure and ground state.", "The ground state's moments on plutonium are the spins alone, without the orbital moments that spin–orbit coupling brings. The real moments on plutonium, and their order, may be quite different, or they may vanish.", "The magnetic order is undecided, since the lowest states are too close to rank with confidence."]}, "run_times": {"this_property": ["HSE06 single point with band energies (20 atoms, 24 k-points, bands at 4 k-points, spin-polarised): 16 min on 16 vCPUs (Intel Xeon).", "HSE06 single point with band energies (20 atoms, 24 k-points, bands at 4 k-points, spin-polarised): 6.3 min on 32 vCPUs (Intel Xeon).", "PBEsol+U single point, 2 runs (20 atoms, 8 k-points, spin-polarised): 38 to 67 s each on 4 vCPUs (Intel Xeon).", "PBEsol+U search for the lowest filling of the orbitals (20 atoms, 8 k-points, spin-polarised, light settings): 3.0 min on 4 vCPUs (Intel Xeon).", "r²SCAN single point with independent-particle optics, 2 runs (20 atoms, 96 k-points, spin-polarised): 3.4 min (1 k-point for the optics, 53 empty bands) and 19 min (106 empty bands, k·p interpolation between the k-points) on 16 vCPUs (Intel Xeon).", "Together these used 14 vCPU-hours."]}}